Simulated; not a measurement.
{"formula": "CoGa2Se4", "space_group": "I-4", "property": "electric field gradients and quadrupole couplings", "method": {"name": "r²SCAN", "program": "dft", "known_error": "In our tests on 74 crystals, none a known magnet or with a U, 83 quadrupole couplings lay typically 10% from the measured ones, but small ones can be far off, and in four salts with nearly degenerate d orbitals Fe's Mössbauer splittings were mostly 1.6 to 3 times too large."}, "notes": ["The gradients are for atoms at rest. Vzz is the tensor's principal value of largest size. A coupling is the size of eQVzz/h, for the isotope's tabulated quadrupole moment Q (Stone, IAEA, INDC(NDS)-0833, 2021). A site's number counts its element's sites in the structure's order.", "The gradients are those of the magnetic state, whose order, uneven filling of the orbitals or slight distortion can give a site a gradient or an asymmetry that the structure's symmetry forbids. Where it makes a site's atoms differ, the largest is given. An NQR line leaves out the hyperfine field of that order, which would split it.", "The remaining notes are on the crystal's structure and ground state.", "r²SCAN can choose the wrong magnetic order, or give one to a crystal that really has none."], "caution": "The crystal's structure or ground state is in some doubt; see the notes after the results.", "values": {"sites": {"Co": {"Vzz_1e21_V_per_m2": 1.03, "asymmetry": 0.02, "isotope": "59Co", "quadrupole_coupling_size_MHz": 10.4, "highest_NQR_line_MHz": 2.23}, "Ga1": {"Vzz_1e21_V_per_m2": 0.131, "asymmetry": 0.1, "Vzz_axis": "along c", "isotope": "69Ga", "quadrupole_coupling_size_MHz": 0.54, "highest_NQR_line_MHz": 0.271}, "Ga2": {"Vzz_1e21_V_per_m2": -0.11, "asymmetry": 0.09, "Vzz_axis": "along c", "isotope": "69Ga", "quadrupole_coupling_size_MHz": 0.455, "highest_NQR_line_MHz": 0.228}, "Se": {"Vzz_1e21_V_per_m2": -20.5, "asymmetry": 0.58}}}, "structure": {"cell": {"a": 5.534, "c": 10.927}, "sites": [["Co", "2a", 0, 0, 0], ["Ga", "2b", 0, 0, 0.5], ["Ga", "2c", 0, 0.5, 0.25], ["Se", "8g", 0.2387, 0.2596, 0.8698]], "relaxed_in": "r²SCAN", "starting_structure": "a calculated one from the Alexandria database"}, "ground_state": {"method": "r²SCAN", "program": "dft", "energy_above_hull_meV_per_atom": 0, "magnetic_order": "antiferromagnetic"}, "notes_on_the_results": {"notes": ["By Löwdin's projections, Ga1's p orbital along the axis of Vzz holds 0.56 electrons, and the two across it 0.58 each on average; Ga2's p orbital along the axis of Vzz holds 0.59 electrons, and the two across it 0.57 each on average. These counts move charge from anions to cations, so they compare only between sites with like neighbours, and to about 0.03 electron. In our tests an imbalance of under 0.2 electron followed the gradient poorly.", "The remaining notes are on the crystal's structure and ground state.", "Without a U, the gap in r²SCAN of a compound with moments on an open d shell can be several times too narrow."]}, "run_times": {"this_property": ["r²SCAN single point with electric field gradients (14 atoms, 128 k-points, spin-polarised): 88 s on 16 vCPUs (Intel Xeon).", "r²SCAN single point (14 atoms, 128 k-points, spin-polarised): 2.0 min on 16 vCPUs (AMD EPYC).", "Together these used 56 vCPU-minutes."]}}